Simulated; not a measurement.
{"formula": "K8Cr4UO18(NO3)2", "space_group": "P-1", "property": "band gap", "method": {"name": "HSE06, without phonons or spin–orbit coupling, but for the values that name the coupling", "program": "dft", "known_error": ""}, "notes": ["The change that spin–orbit coupling makes to the gap is from HSE06 made self-consistent with it.", "HSE06's band edges weren't searched for again with the coupling, so its gap with that may really be narrower.", "Coordinates of k are in the reciprocal axes of the conventional cell."], "caution": "The crystal's structure or ground state is in some doubt; see the notes after the results.", "structure": {"cell": {"a": 6.993, "b": 9.712, "c": 9.688, "alpha": 105.84, "beta": 98.32, "gamma": 93.11}, "sites": [["K", "2i", -0.0067, 0.2632, 0.7529], ["K", "2i", 0.2581, 0.5098, 0.5433], ["K", "2i", 0.383, 0.0933, 0.3522], ["K", "2i", 0.3877, 0.6874, 0.9441], ["Cr", "2i", 0.1227, 0.8737, 0.6347], ["Cr", "2i", 0.1477, 0.3898, 0.1618], ["U", "1a", 0, 0, 0], ["N", "2i", 0.4974, 0.7023, 0.2916], ["O", "2i", 0.0095, 0.4705, 0.2739], ["O", "2i", 0.0175, 0.2411, 0.0398], ["O", "2i", 0.0129, 0.9844, 0.7637], ["O", "2i", 0.0406, 0.2468, 0.4759], ["O", "2i", 0.2185, 0.4958, 0.0728], ["O", "2i", 0.2287, 0.9661, 0.5465], ["O", "2i", 0.2608, 0.0059, 0.0456], ["O", "2i", 0.2841, 0.7942, 0.7138], ["O", "2i", 0.3352, 0.3445, 0.2533], ["O", "2i", 0.3801, 0.3653, 0.7745], ["O", "2i", 0.4112, 0.7933, 0.2433], ["O", "2i", 0.46, 0.6783, 0.4064]], "relaxed_in": "r²SCAN", "starting_structure": "a measured one from the Crystallography Open Database"}, "values": {"band_gap_eV": 4.24, "gap_type": "direct", "valence_top_at": "zone-boundary point k = (0.5, 0, 0)", "conduction_bottom_at": "zone-boundary point k = (0.5, 0, 0)", "least_direct_gap_eV": 4.24, "band_gap_with_spin_orbit_eV": 4.11, "gap_type_with_spin_orbit": "indirect", "least_direct_gap_with_spin_orbit_eV": 4.14}, "ground_state": {"method": "r²SCAN", "program": "dft", "energy_above_hull_meV_per_atom": 0, "band_gap_eV": 2.59, "band_gap_with_spin_orbit_eV": 2.45, "magnetic_order": "none"}, "notes_on_the_results": {"notes": ["The conduction bands are as low at Γ, to within 0.01 eV.", "A uranyl group also absorbs light from about 2.5 eV (Skrodzki et al., 2018, Sci. Rep. 8, 11629), by an excitation within the group, which a band gap leaves out.", "The remaining notes are on the crystal's structure and ground state.", "The ground state's band edges weren't searched for again with spin–orbit coupling, so its gap with that may be too wide."]}, "run_times": {"this_property": ["HSE06 single point with band energies (39 atoms, 18 k-points, bands at 6 k-points): 7.6 min on 32 vCPUs (AMD EPYC).", "HSE06 single point (39 atoms, 8 k-points): 3.4 min on 16 vCPUs (AMD EPYC).", "HSE06+SOC single point (39 atoms, 8 k-points): 29 min on 32 vCPUs (AMD EPYC).", "Together these used 20 vCPU-hours."]}}